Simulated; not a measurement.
{"title": "Co-reactant's ligand exchange, on α-cristobalite SiO₂(101) with 4.9 single silanols per nm²: first HfCl₄ binds at O–H and loses Cl as HCl; then H₂O replaces the grafted group's Cl with OH, releasing HCl (twice); and in this step H₂O replaces the grafted group's Cl with OH, releasing HCl", "sort": "co-reactant's ligand exchange", "process": "Steps of this sort occur in a co-reactant's half-cycle of atomic layer deposition. These molecules and this surface are one of many combinations that were calculated for comparison, and need not be a working process.", "equation": "O–HfCl(OH)₂* + H₂O → O–Hf(OH)₃* + HCl", "notation": "A star marks what is bound to the surface. The atoms before a grafted atom count the surface's hydrogens that its ligands have taken, and it may be bonded to more.", "surface": "α-cristobalite SiO₂(101) with 4.9 single silanols per nm², carrying the product of O–H* + HfCl₄ → O–HfCl₃* + HCl, and then of O–HfCl₃* + H₂O → O–HfCl₂(OH)* + HCl, and then of O–HfCl₂(OH)* + H₂O → O–HfCl(OH)₂* + HCl. Its Hf atom is bonded to one O and one OH of the face's own", "molecules": ["HfCl₄, hafnium tetrachloride", "H₂O, water", "HCl, hydrogen chloride"], "series": [{"series": "on α-cristobalite SiO₂(101) with 4.9 single silanols per nm²: first MCl₄ binds at O–H and loses Cl as HCl; then H₂O replaces the grafted group's Cl with OH, releasing HCl (twice); and in this step H₂O replaces the grafted group's Cl with OH, releasing HCl", "what_changes": "the central atom M", "here": "Hf"}, {"series": "on α-cristobalite SiO₂(101) with 4.9 single silanols per nm²: first HfL₄ binds at O–H and loses L as HL; then H₂O replaces the grafted group's L with OH, releasing HL (twice); and in this step H₂O replaces the grafted group's L with OH, releasing HL", "what_changes": "the ligand L", "here": "Cl"}, {"series": "on α-cristobalite SiO₂(101) with 4.9 single silanols per nm²: H₂O replaces one Cl of grafted HfCl₄ after another", "what_changes": "the number of ligands already replaced", "here": 2}], "method": {"slab": "The slab was cut from the bulk crystal, with two sheets of tetrahedra. Its lowest layers are held at the bulk's places, and their cut bonds are capped with H. Its top was annealed with the learned potential PET-MAD-S 1.6, and r²SCAN+rVV10 then chose among several forms. The cell has r²SCAN+rVV10's own lattice constants. For this record DFT relaxed all but the 40 held atoms of the slab's 117 (HfSi₃₂H₁₇O₆₆Cl), in a periodic cell of 12.86 by 12.86 Å at 99° (1.63 nm²) that is 25 Å high.", "dft": "Plane-wave PAW DFT in our DFT code, with a cutoff of 540 eV (around which the plane waves fade out), the Γ point alone, Gaussian smearing of 0.01 eV and a dipole correction. Each gas is one molecule in a box, at the same cutoff. Structures were converged on r²SCAN+rVV10's own forces, to 0.03 eV/Å unless a doubt says otherwise, by our optimiser, in which a learned potential only chooses the next point. Each energy is then a single point with a search for lower electronic states, magnetic ones included. The values in HSE06-D3(BJ), rev-vdW-DF2, RPBE and ωB97M-V are such single points on r²SCAN+rVV10's structures, and not those methods' own minima or saddles. RPBE has no dispersion term, so can put a state that dispersion binds, as it does a large adsorbed molecule, far too high.", "search": "Paths were searched with the potential PET-MAD (PET-MAD-S 1.6, learned from r²SCAN without spin), with D3(BJ) added. From 2 choices of reacting atoms it relaxed 239 poses with the bonds half made, tried to climb from 35 of them to saddles, and drove the bonds from 20 other starts, and found 37 paths, repeats included. The choices were of these sorts: at the grafted Hf, with the molecule's hydrogen going straight to the Cl; at the grafted Hf, with the molecule's proton passed on by an OH bonded to one Hf and one Si. A second learned potential made 163 further searches for saddles and relaxed 200 poses of the adsorbed gas. 10 of the lowest paths were then tried in DFT. The record gives one that runs downhill from the gas if there is one, and otherwise the lowest, preferring those without side reactions. Each saddle has a negative curvature in DFT, and was followed down on both sides. A lower path, or another reaction altogether, may exist. Any barrier between the gas and the path's start wasn't searched for in DFT.", "zero_point_terms": "They are harmonic, from the vibrations of 12 atoms at and around the reacting bonds, with all the others held. Each is for r²SCAN+rVV10's own states, and needn't suit a method whose value is between others.", "warnings": "The optimiser's points go through the program's interface for dynamics, which can warn of a trajectory's energy whenever the search jumps to an unrelated structure. A real change of electronic state at a given structure shows against its single point, and is then listed as a doubt."}, "known_errors": ["This sort of step missed our check against measurements. Against 4 measured apparent activation energies, of silanes with silica's OH and of water with Al–CH₃, with zero-point terms added, r²SCAN+rVV10 was off by 0.27 eV on average (31% of their mean size), and too low in 2. On the same structures the error was 0.26 eV (30%) in HSE06-D3(BJ), 0.28 eV (33%) in rev-vdW-DF2, 0.48 eV (56%) in RPBE. Of 5 differences over 0.3 eV between those cases, r²SCAN+rVV10 had the right sign in 3, and was off by 0.45 eV (55%) on average. One reference was measured in supercritical CO₂, and one is our slope through two measured rates. No barrier of a metal precursor, or on a nitride, was checked. As a rough test of energies, one molecule's ligand exchanges in r²SCAN+rVV10 released this share of a whole cycle's measured heat, which includes the film's condensation: 72% for Al₂O₃.", "In 97 random steps of this kind, searched with one potential, a second search with twice the tries found a path more than 0.1 eV lower, or one with no barrier, in 16, where barriers averaged 0.9 eV. Three slower ones hadn't ended, and neither search can find a mechanism that wasn't among its routes.", "On our structures, mostly of non-metals, VASP's single points repeated 133 of r²SCAN+rVV10's barriers to 0.008 eV on average (1% of their mean size), and 159 reaction energies to 0.012 eV (1%). A finer k-mesh moved such values by under 0.01 eV on average (under 1%), and by 0.17 eV at most.", "Energies are electronic ones, extrapolated to no smearing, with no zero-point, thermal or entropy terms and no spin–orbit coupling. They hold for this slab and coverage, and the slab's size wasn't varied for this case."], "doubts": ["Some of these results are doubtful; see the notes after them."], "reacting_bonds": {"site_and_mechanism": "at the grafted Hf, with the molecule's hydrogen going straight to the Cl", "bonds_to_form": ["H119–Cl111", "Hf110–O118"], "bonds_to_break": ["O118–H119"], "bonds_free_to_break_or_stay": ["Hf110–Cl111"]}, "outcome": "One saddle was found on the path. The path's largest rise is from the adsorbed complex to the products apart.", "values": [{"quantity": "barrier", "definition": "The energy of the saddle less that of the adsorbed complex. The path itself starts 0.11 eV above the latter, and no barrier between those two was calculated.", "eV": {"r²SCAN+rVV10": 0.89, "HSE06-D3(BJ)": 0.85, "rev-vdW-DF2": 0.75, "RPBE": 0.61, "ωB97M-V": 0.96}, "agreement": "The slab's 4 methods with dispersion span 0.21 eV, or 24% of r²SCAN+rVV10's value.", "zero_point_term_to_add_eV": {"r²SCAN+rVV10": -0.14}}, {"quantity": "saddle's energy from the gas", "definition": "The energy of the saddle less that of the reactants apart. It's negative where the saddle lies below the gas's level.", "eV": {"r²SCAN+rVV10": 0.07, "HSE06-D3(BJ)": 0.15, "rev-vdW-DF2": 0.07, "RPBE": 0.28, "ωB97M-V": 0.16}, "agreement": "The slab's 4 methods with dispersion agree on the sign, and span 0.09 eV. RPBE, without dispersion, has the same sign as r²SCAN+rVV10.", "zero_point_term_to_add_eV": {"r²SCAN+rVV10": -0.04}}, {"quantity": "reverse barrier", "definition": "The energy of the saddle less that of the path's end.", "eV": {"r²SCAN+rVV10": 0.09, "HSE06-D3(BJ)": 0.1, "rev-vdW-DF2": 0.1, "RPBE": 0.08, "ωB97M-V": 0.09}, "agreement": "The slab's 4 methods with dispersion span 0.01 eV.", "zero_point_term_to_add_eV": {"r²SCAN+rVV10": -0.02}}, {"quantity": "largest rise", "definition": "Each method's own largest rise from one state to a later one, between the reactants and the products, among the states that it calculated. In r²SCAN+rVV10 it's from the adsorbed complex to the products apart.", "eV": {"r²SCAN+rVV10": 1.21, "HSE06-D3(BJ)": 1.14, "rev-vdW-DF2": 1.02, "RPBE": 0.71, "ωB97M-V": 1.18}, "agreement": "The slab's 4 methods with dispersion span 0.19 eV, or 16% of r²SCAN+rVV10's value.", "zero_point_term_to_add_eV": {"r²SCAN+rVV10": -0.19}}, {"quantity": "adsorption energy", "definition": "The energy of the adsorbed complex less that of the reactants apart. It's negative where the gas binds, before it reacts. Only places near the reacting sites were searched.", "eV": {"r²SCAN+rVV10": -0.82, "HSE06-D3(BJ)": -0.7, "rev-vdW-DF2": -0.68, "RPBE": -0.32, "ωB97M-V": -0.8}, "agreement": "The slab's 4 methods with dispersion agree on the sign, and span 0.14 eV, or 17% of r²SCAN+rVV10's value. RPBE, without dispersion, has the same sign as r²SCAN+rVV10.", "zero_point_term_to_add_eV": {"r²SCAN+rVV10": 0.1}}, {"quantity": "reaction energy", "definition": "The energy of the products apart less that of the reactants apart. It's negative where the step releases energy. The surface after was relaxed from this path's end, and may not be in its lowest form.", "eV": {"r²SCAN+rVV10": 0.39, "HSE06-D3(BJ)": 0.44, "rev-vdW-DF2": 0.35, "RPBE": 0.38, "ωB97M-V": 0.38}, "agreement": "The slab's 4 methods with dispersion agree on the sign, and span 0.09 eV, or 23% of r²SCAN+rVV10's value. RPBE, without dispersion, has the same sign as r²SCAN+rVV10.", "zero_point_term_to_add_eV": {"r²SCAN+rVV10": -0.09}}, {"quantity": "reaction energy before anything leaves", "definition": "The energy of the path's end less that of the reactants apart.", "eV": {"r²SCAN+rVV10": -0.02, "HSE06-D3(BJ)": 0.05, "rev-vdW-DF2": -0.02, "RPBE": 0.2, "ωB97M-V": 0.07}, "agreement": "The slab's 4 methods with dispersion lie on both sides of zero, and span 0.09 eV.", "zero_point_term_to_add_eV": {"r²SCAN+rVV10": -0.02}}, {"quantity": "desorption energy of what leaves", "definition": "The energy of the products apart less that of the path's end. It includes the surface's relaxation afterwards, and no barrier to it was searched for.", "eV": {"r²SCAN+rVV10": 0.41, "HSE06-D3(BJ)": 0.39, "rev-vdW-DF2": 0.37, "RPBE": 0.18, "ωB97M-V": 0.31}, "agreement": "The slab's 4 methods with dispersion agree on the sign, and span 0.10 eV, or 24% of r²SCAN+rVV10's value. RPBE, without dispersion, has the same sign as r²SCAN+rVV10.", "zero_point_term_to_add_eV": {"r²SCAN+rVV10": -0.07}}], "rate_constants": {"about": "log₁₀ of rates in s⁻¹ over one saddle at one site, by harmonic transition-state theory. Each takes its method's energies, and r²SCAN+rVV10's quantum vibrations of the atoms that the zero-point terms cover, with those under 50 cm⁻¹ raised to that. The spread is that of the methods with dispersion. It isn't the whole error, since tunnelling, other paths, anharmonic motion and the other atoms' entropy are left out. None is given where a barrier is too low for the theory, or from a molecule that the method binds by under 3kT. They haven't been checked against measurements, and aren't rates of growth or etching.", "tables": [{"of": "From the gas over the saddle. It's for a free site and an ideal gas at 1 Torr, and holds while adsorbed molecules mostly desorb again. None is given where they would mostly fill the site. The products lie above this saddle, so the whole step can be far slower.", "rates": [{"celsius": 100, "log10_per_second": {"r²SCAN+rVV10": 2.2, "HSE06-D3(BJ)": 1.1, "rev-vdW-DF2": 2.1, "RPBE": -0.7, "ωB97M-V": 1.0}, "spread_in_decades": 1.2}, {"celsius": 200, "log10_per_second": {"r²SCAN+rVV10": 2.3, "HSE06-D3(BJ)": 1.4, "rev-vdW-DF2": 2.2, "RPBE": 0.0, "ωB97M-V": 1.3}, "spread_in_decades": 1.0}, {"celsius": 300, "log10_per_second": {"r²SCAN+rVV10": 2.3, "HSE06-D3(BJ)": 1.6, "rev-vdW-DF2": 2.3, "RPBE": 0.5, "ωB97M-V": 1.6}, "spread_in_decades": 0.7}, {"celsius": 400, "log10_per_second": {"r²SCAN+rVV10": 2.4, "HSE06-D3(BJ)": 1.8, "rev-vdW-DF2": 2.4, "RPBE": 0.8, "ωB97M-V": 1.8}, "spread_in_decades": 0.6}]}, {"of": "From the adsorbed complex over the saddle. The molecule can desorb instead, so this doesn't rank gases by how readily they react. The products lie above this saddle, so the whole step can be far slower.", "rates": [{"celsius": 100, "log10_per_second": {"r²SCAN+rVV10": 2.4, "HSE06-D3(BJ)": 2.9, "rev-vdW-DF2": 4.3, "RPBE": 6.2, "ωB97M-V": 1.5}, "spread_in_decades": 2.8}, {"celsius": 200, "log10_per_second": {"r²SCAN+rVV10": 4.5, "HSE06-D3(BJ)": 5.0, "rev-vdW-DF2": 6.0, "RPBE": 7.6, "ωB97M-V": 3.8}, "spread_in_decades": 2.2}, {"celsius": 300, "log10_per_second": {"r²SCAN+rVV10": 6.0, "HSE06-D3(BJ)": 6.3, "rev-vdW-DF2": 7.2, "RPBE": 8.5, "ωB97M-V": 5.4}, "spread_in_decades": 1.8}, {"celsius": 400, "log10_per_second": {"r²SCAN+rVV10": 7.0, "HSE06-D3(BJ)": 7.3, "rev-vdW-DF2": 8.0, "RPBE": 9.1, "ωB97M-V": 6.5}, "spread_in_decades": 1.5}]}, {"of": "Backwards from the path's end over the saddle. The molecule can desorb instead, so this doesn't rank gases by how readily they react.", "rates": [{"celsius": 100, "log10_per_second": {"r²SCAN+rVV10": 11.6, "HSE06-D3(BJ)": 11.4, "rev-vdW-DF2": 11.4, "RPBE": 11.6, "ωB97M-V": 11.6}, "spread_in_decades": 0.2}, {"celsius": 200, "log10_per_second": {"r²SCAN+rVV10": 11.8, "HSE06-D3(BJ)": 11.7, "rev-vdW-DF2": 11.7, "RPBE": null, "ωB97M-V": 11.8}, "spread_in_decades": 0.1}, {"celsius": 300, "log10_per_second": {"r²SCAN+rVV10": 12.0, "HSE06-D3(BJ)": 11.9, "rev-vdW-DF2": 11.9, "RPBE": null, "ωB97M-V": 12.0}, "spread_in_decades": 0.1}, {"celsius": 400, "log10_per_second": {"r²SCAN+rVV10": 12.1, "HSE06-D3(BJ)": 12.0, "rev-vdW-DF2": 12.0, "RPBE": null, "ωB97M-V": 12.1}, "spread_in_decades": 0.1}]}]}, "notes": ["A separate search over sites and conformers found no product of this equation alone that lies more than 0.05 eV below this path's."], "states": {"about": "All of these are r²SCAN+rVV10's, unless a key names another method. An atom's number is its place in the cell, and a bonded neighbour is any atom within about 1.3 times the sum of the covalent radii, which at a saddle can be a mere contact. Energies count from the surface before the step, with any arriving gas far away. An imaginary wavenumber is from DFT's curvature along a direction that the optimiser's model gave, so its size is a lower limit. Stiff vibrations are the harmonic ones above 1300 cm⁻¹, of the atoms around the reacting bonds alone. A slab's gap and edges are those of the whole thin slab at its k-points, surface states and underside included, so they aren't the material's own. Where a molecule has no bound empty level, its LUMO is a state of its box. The dipole is the whole cell's, and is positive where its positive end is on top.", "in_order": [{"state": "the surface before the step", "is": "a minimum", "lengths_Å": {"Hf110–Cl111": 2.35}, "stiff_vibrations_per_cm": [3716, 3836, 3884], "bonded_neighbours_Å": {"Hf110": "O98 1.93, O115 1.97, O112 2.02, O104 2.32, Cl111 2.35", "Cl111": "Hf110 2.35"}, "bader_charges_e": {"Hf110": 2.66, "Cl111": -0.66}, "gap_eV": {"r²SCAN+rVV10": 6.3, "HSE06-D3(BJ)": 7.17}, "band_edges_from_the_vacuum_eV": {"r²SCAN+rVV10": {"highest_filled": -8.01, "lowest_empty": -1.71}, "HSE06-D3(BJ)": {"highest_filled": -8.7, "lowest_empty": -1.53}}, "dipole_e_Å": -0.09}, {"state": "the arriving gas", "is": "a molecule of H₂O", "lengths_Å": {"O118–H119": 0.96}, "stiff_vibrations_per_cm": [1642, 3811, 3913], "bonded_neighbours_Å": {"O118": "H119 0.96, H120 0.96", "H119": "O118 0.96"}, "bader_charges_e": {"O118": -1.13, "H119": 0.57}, "homo_lumo_gap_eV": {"r²SCAN+rVV10": 7.22, "HSE06-D3(BJ)": 7.97}}, {"state": "the adsorbed complex", "is": "a minimum off the path, the lowest that was found with the gas whole, which may lie at another site", "energy_eV": -0.82, "lengths_Å": {"O118–H119": 0.96, "O118–Hf110": 2.37, "H119–Hf110": 2.8}, "stiff_vibrations_per_cm": [1619, 3736, 3752, 3818, 3853, 3876], "bonded_neighbours_Å": {"Hf110": "O98 1.94, O115 1.99, O112 2.05, O104 2.32, O118 2.37, Cl111 2.37", "O118": "H120 0.96, H119 0.96, Hf110 2.37", "H119": "O118 0.96"}, "bader_charges_e": {"Hf110": 2.69, "O118": -1.19, "H119": 0.62, "sum over the atoms from the gas": 0.04}, "gap_eV": {"r²SCAN+rVV10": 6.29, "HSE06-D3(BJ)": 7.0}, "dipole_e_Å": 0.44}, {"state": "the path's start", "is": "a minimum", "energy_eV": -0.71, "lengths_Å": {"H119–Cl111": 2.67, "Hf110–O118": 2.22, "O118–H119": 0.96, "Hf110–Cl111": 2.46}}, {"state": "the saddle", "is": "a saddle", "energy_eV": 0.07, "lengths_Å": {"H119–Cl111": 1.34, "Hf110–O118": 1.98, "O118–H119": 1.6, "Hf110–Cl111": 3.66}, "angles_deg": {"O118–H119–Cl111": 163, "Hf110–Cl111–H119": 42, "H119–O118–Hf110": 103, "Cl111–Hf110–O118": 52}, "imaginary_wavenumber_per_cm": 27, "stiff_vibrations_per_cm": [2115, 3716, 3807, 3874, 3882], "bonded_neighbours_Å": {"Hf110": "O98 1.93, O115 1.97, O118 1.98, O112 2.01, O104 2.33", "Cl111": "H119 1.34", "O118": "H120 0.96, Hf110 1.98", "H119": "Cl111 1.34"}, "bader_charges_e": {"Hf110": 2.72, "Cl111": -0.48, "O118": -1.25, "H119": 0.42}, "gap_eV": {"r²SCAN+rVV10": 6.36, "HSE06-D3(BJ)": 7.22}, "dipole_e_Å": -0.09}, {"state": "the path's end", "is": "a minimum", "energy_eV": -0.02, "lengths_Å": {"H119–Cl111": 1.35, "Hf110–O118": 1.98, "O118–H119": 1.59, "Hf110–Cl111": 4.12}, "stiff_vibrations_per_cm": [2097, 3633, 3716, 3875, 3886], "bonded_neighbours_Å": {"Hf110": "O98 1.93, O115 1.98, O118 1.98, O112 2.00, O104 2.32", "Cl111": "H119 1.35", "O118": "H120 0.96, Hf110 1.98", "H119": "Cl111 1.35"}, "bader_charges_e": {"Hf110": 2.72, "Cl111": -0.48, "O118": -1.25, "H119": 0.43}, "gap_eV": {"r²SCAN+rVV10": 6.16, "HSE06-D3(BJ)": 7.01}, "dipole_e_Å": -0.04}, {"state": "the surface after the step", "is": "a minimum", "lengths_Å": {"Hf110–O118": 1.91}, "stiff_vibrations_per_cm": [3726, 3839, 3878, 3960], "bonded_neighbours_Å": {"Hf110": "O118 1.91, O98 1.94, O115 1.99, O112 2.03, O104 2.36", "O118": "H120 0.95, Hf110 1.91"}, "bader_charges_e": {"Hf110": 2.71, "O118": -1.26}, "gap_eV": {"r²SCAN+rVV10": 6.47, "HSE06-D3(BJ)": 7.47}, "band_edges_from_the_vacuum_eV": {"r²SCAN+rVV10": {"highest_filled": -7.72, "lowest_empty": -1.25}, "HSE06-D3(BJ)": {"highest_filled": -8.62, "lowest_empty": -1.15}}, "dipole_e_Å": 0.33}, {"state": "the leaving gas", "is": "a molecule of HCl", "lengths_Å": {"H119–Cl111": 1.28}, "stiff_vibrations_per_cm": [2970], "bonded_neighbours_Å": {"Cl111": "H119 1.28", "H119": "Cl111 1.28"}, "bader_charges_e": {"Cl111": -0.29, "H119": 0.29}, "homo_lumo_gap_eV": {"r²SCAN+rVV10": 7.77, "HSE06-D3(BJ)": 8.29}}]}, "structures": {"about": "Positions in Å of the reacting groups and the atoms that hold them, with the vacuum along +z. The slab is periodic in its plane, so two bonded atoms may be printed a cell apart. The minima and saddles are r²SCAN+rVV10's.", "the path's start": "O98 1.58 11.19 13.84; O104 4.72 11.61 14.19; Hf110 2.80 11.39 15.38; Cl111 3.27 11.44 17.79; O112 3.66 9.55 15.41; O115 2.83 13.38 15.37; O118 0.81 11.01 16.30; H119 0.67 11.17 17.24; H120 -0.01 11.06 15.79", "the saddle": "O98 1.53 11.19 13.81; O104 4.74 11.65 14.18; Hf110 2.73 11.35 15.32; Cl111 3.78 10.69 18.76; O112 3.84 9.70 15.57; O115 2.86 13.30 15.59; O118 1.57 10.92 16.87; H119 2.63 10.76 18.06; H120 0.76 11.33 17.18", "the path's end": "O98 1.51 11.20 13.81; O104 4.76 11.64 14.18; Hf110 2.75 11.36 15.29; Cl111 2.41 8.42 18.15; O112 3.82 9.70 15.55; O115 2.90 13.31 15.57; O118 1.67 10.95 16.90; H119 1.96 9.58 17.66; H120 1.09 11.51 17.41"}, "notes_on_the_results": {"doubts": ["At the saddle none of the step's own bonds is clearly forming or breaking: each is either well beyond a bond's length or little changed by the unstable mode, in which Cl111 moves most. So it's either a very loose saddle or that of another motion on the way, such as a group's turning. Values that rest on it are this path's, and a better path may lie lower."]}, "run_times": ["search for the lowest product with the learned potential PET-MAD and D3(BJ), 4 runs (117 to 120 atoms): 284 to 749 s each on 16 vCPUs (AMD EPYC, Intel Xeon).", "first guesses at the step's saddles with the learned potential PET-MAD and D3(BJ), 4 runs (117 to 120 atoms): 249 to 491 s each on 16 vCPUs (AMD EPYC, Intel Xeon).", "relaxations with a learned potential, and not DFT, 5 runs (115 to 120 atoms): 28 to 66 s each on one shared H100.", "checks of the proposed structures with the learned potential PET-MAD and D3(BJ), 5 runs (117 to 120 atoms): 30 to 561 s each on 8 vCPUs (AMD EPYC, Intel Xeon).", "r²SCAN+rVV10 relaxation in our DFT code, with the learned potential PET-MAD choosing the steps, 24 runs (112 to 120 atoms): 25 to 339 s each on 16 vCPUs (AMD EPYC, Intel Xeon).", "r²SCAN+rVV10 single point in our DFT code, with a search for lower electronic states, 27 runs (112 to 120 atoms): 40 to 199 s each on 16 vCPUs (AMD EPYC, Intel Xeon).", "r²SCAN+rVV10 relaxation of a molecule in our DFT code, with the learned potential PET-MAD choosing the steps, 3 runs (2 to 5 atoms): 12 to 45 s each on 8 vCPUs (AMD EPYC, Intel Xeon).", "r²SCAN+rVV10 single point of a molecule in our DFT code, with a search for lower electronic states, 3 runs (2 to 5 atoms): 15 to 45 s each on 8 vCPUs (AMD EPYC, Intel Xeon).", "search for the step's paths with the learned potential PET-MAD and D3(BJ) (120 atoms): 4,806 s on 16 vCPUs (Intel Xeon).", "searches for saddles and their ends with a learned potential, and not DFT, 3 runs (120 atoms): 31 to 336 s each on one shared H100.", "turning groups about their bonds, with no energies: 2 s on 4 vCPUs (AMD EPYC).", "r²SCAN+rVV10 search for saddles and their ends in our DFT code, with the learned potential PET-MAD choosing the steps (120 atoms): 6,894 s on 16 vCPUs (AMD EPYC 9755).", "rev-vdW-DF2 single point of a molecule in our DFT code, with a search for lower electronic states, 2 runs (2 to 3 atoms): 11 to 124 s each on 8 vCPUs (AMD EPYC, Intel Xeon).", "RPBE single point of a molecule in our DFT code, with a search for lower electronic states, 2 runs (2 to 3 atoms): 6 to 17 s each on 8 vCPUs (AMD EPYC, Intel Xeon).", "HSE06-D3(BJ) single point of a molecule in our DFT code, with a search for lower electronic states, 2 runs (2 to 3 atoms): 12 to 103 s each on 8 vCPUs (AMD EPYC, Intel Xeon).", "ωB97M-V single point of a molecule in our DFT code, with a search for lower electronic states, 2 runs (2 to 3 atoms): 34 to 194 s each on 8 vCPUs (AMD EPYC, Intel Xeon).", "rev-vdW-DF2 single point in our DFT code, with a search for lower electronic states (117 atoms): 59 s on 16 vCPUs (Intel Xeon).", "RPBE single point in our DFT code, with a search for lower electronic states (117 atoms): 32 s on 16 vCPUs (AMD EPYC).", "HSE06-D3(BJ) single point in our DFT code, with a search for lower electronic states (117 atoms): 258 s on 16 vCPUs (Intel Xeon).", "ωB97M-V single point in our DFT code, with a search for lower electronic states (117 atoms): 566 s on 16 vCPUs (AMD EPYC).", "rev-vdW-DF2 single points on 4 structures in our DFT code, with a search for lower electronic states (120 atoms): 224 s on 16 vCPUs (Intel Xeon).", "RPBE single points on 4 structures in our DFT code, with a search for lower electronic states (120 atoms): 115 s on 16 vCPUs (AMD EPYC).", "HSE06-D3(BJ) single points on 4 structures in our DFT code, with a search for lower electronic states (120 atoms): 1,689 s on 16 vCPUs (Intel Xeon).", "ωB97M-V single points on 4 structures in our DFT code, with a search for lower electronic states (120 atoms): 2,329 s on 16 vCPUs (AMD EPYC).", "r²SCAN+rVV10 force constants by finite differences in our DFT code, 5 runs (117 to 120 atoms): 578 to 2,097 s each on 16 vCPUs (AMD EPYC, Intel Xeon).", "r²SCAN+rVV10 force constants by finite differences in our DFT code, 2 runs (2 to 3 atoms): 35 to 73 s each on 8 vCPUs (AMD EPYC, Intel Xeon)."]}